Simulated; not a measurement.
{"formula": "Co2PdPt3", "space_group": "P-3m1", "property": "magnetocrystalline anisotropy and orbital moments", "method": {"name": "r²SCAN with spin–orbit coupling, in the projected form, by second variation, summed by tetrahedra, without the spins' canting", "program": "dft", "known_error": "On 20 ferromagnetic metals in our tests, given their measured structures and orders, it had the measured easy direction for 16 and the anisotropy constant within a factor of two for 10, but another order can reverse its sign. r²SCAN has no unique form for spins that can tilt. On 60 random magnets with small cells, in the DFT code but with smearing, older PAW data and coarser k-meshes, the spin–orbit part in its multicollinear form, which we trust less, differed from the projected form's by a median of 21%, and had the other sign for 6."}, "notes": ["With so heavy an element, second variation can be a third off a self-consistent result.", "The anisotropy is for 0 K, and includes the dipolar energy. We haven't tested the orbital moments against measurements.", "The remaining notes are on the crystal's structure and ground state.", "r²SCAN puts the magnetic metals Cr, Fe and Co too low in energy beside many of their compounds, so one that has been made can seem unstable, most of all where that element is among its competing phases.", "r²SCAN can give a metal moments that are too large, or that the real one lacks, and can choose the wrong order."], "caution": "The crystal's structure or ground state is in some doubt; see the notes after the results.", "structure": {"cell": {"a": 5.429, "c": 6.616}, "sites": [["Co", "1a", 0, 0, 0], ["Co", "3e", 0.5, 0, 0], ["Pd", "2d", "1/3", "2/3", 0.321], ["Pt", "6i", 0.1667, 0.8333, 0.6863]], "relaxed_in": "r²SCAN", "starting_structure": "a calculated one from the Alexandria database"}, "values": {"anisotropy_constant_MJ_per_m3": 7.64, "anisotropy_energy_meV_per_magnetic_atom": 2.0, "easy_axis": "c", "direction_is_clear_of_the_k_point_error": true, "orbital_moments_μB": {"spins along c": {"Co1": 0.084, "Co2": 0.106, "Pd": 0.005, "Pt": 0.048}, "spins along a": {"Co1": 0.035, "Co2": 0.052, "Pd": 0.01, "Pt": 0.078}}}, "ground_state": {"method": "r²SCAN", "program": "dft", "energy_above_hull_meV_per_atom": 47, "magnetic_order": "antiferromagnetic"}, "notes_on_the_results": {"notes": ["In the calculated order, spins are parallel out to 5.43 Å, and opposed in all of the Co1–Co1 pairs at 6.62 Å and in all of the Co2–Co2 pairs at 6.62 Å. An element's sites are numbered as they come in the structure. The real crystal's pattern can be another.", "Spin–orbit coupling is added to the collinear state by second variation. In r²SCAN the spin moments within atomic spheres are Co1 ±2.18, Co2 ±2.22, Pd ±0.19, Pt ±0.25 μB.", "The easy axis is c. Spins at right angles to it, along a, cost 2.01 meV per magnetic atom more, so K = 7.64 MJ/m³, to within about 0.25 from the k-points and how they are summed.", "In meV per magnetic atom, the energy along a less that along c is made of +2.06 from spin–orbit coupling in second variation with smearing, +0.05 from removing the smearing and −0.10 from the dipolar fields between the atoms (without a sample's shape). Half the change in each element's spin–orbit energy is Co +0.07, Pd +0.04, Pt +1.66. That splits what two elements cause together equally between them, and would add up to the first part if second order were exact.", "Orbital moments are means over a site's atoms, projected on orthogonalised (Löwdin) atomic orbitals, in second variation, and positive where parallel to the atom's spin.", "The dipolar part is summed over the spin density of the run without spin–orbit coupling. It leaves out each atom's field on itself, taking an atom to be all the points that lie nearest to it.", "In its projected form, r²SCAN sees the spin density only along the direction that is being tested, so a tilt of the spins away from that direction has no exchange field. Symmetry lets the spins cant when they lie along some of these directions. The projected form leaves out the energy of that canting, which can exceed the whole anisotropy, and reverse its sign.", "The finest k-mesh has 1,152 points. The directions' energies are summed on it by tetrahedra, which have no smearing but converge more slowly with the k-mesh. The density, the spin and orbital moments and the elements' shares have a Gaussian smearing of 0.1 eV. The PAW data and the cutoff, of 627 eV, are the defaults of the DFT code.", "The remaining notes are on the crystal's structure and ground state.", "Another structure of this formula, one from Alexandria in space group P4/mmm, lies 47 meV per atom below the crystal."]}, "run_times": {"this_property": ["r²SCAN single point (24 atoms, 144 k-points, spin-polarised): 52 s on 8 vCPUs (Intel Xeon).", "NumPy and SciPy, dipolar sum over the spin density: 12 s on 8 vCPUs (Intel Xeon).", "r²SCAN single point with force-theorem magnetic anisotropy, continued from the converged state (24 atoms, 144 k-points, 1,152-point k-mesh for the non-self-consistent bands, spin-polarised): 11 min on 8 vCPUs (Intel Xeon).", "Together these used 94 vCPU-minutes."]}}